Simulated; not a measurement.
{"formula": "K5Pa3Te8", "space_group": "R-3m", "property": "magnetic ground state among collinear orders", "method": {"name": "r²SCAN+rVV10", "program": "dft", "known_error": "On compounds of Ce, Yb and the actinides in our tests, it told rightly whether a magnet has a net moment or is an antiferromagnet in 29 of 41, and gave moments to 30 of 43 that have no magnetic order. Its competing phases and elements may have used any of our builds. Put on one zero, their energies agreed within 0.13 meV per atom in nine of ten, but about one magnetic run in fifty ended in another state."}, "notes": ["The moments are spins alone, and a site's is that within a sphere whose radius is about 0.4 of its atom's shortest bond.", "A label such as Te2 counts that element's sites, in the structure's order.", "The values with spin–orbit coupling rest on a further run, with no atom moved and the spins started along c. All the others leave it out.", "Few compounds of Pa have been made, so a missing competing phase is likelier than usual.", "A partly filled 5f shell has several states in r²SCAN, and a calculation can end in one that is up to 0.1 eV per atom above the lowest, with another gap and another ranking of the magnetic orders.", "The moments on protactinium are the spins alone, without the orbital moment, which opposes the spin and is usually as large or larger. The real moments on protactinium, and their order, may be quite different, or they may vanish."], "caution": "Some of these results are doubtful; see the notes after them.", "structure": {"cell": {"a": 9.246, "c": 24.185}, "sites": [["K", "3a", 0, 0, 0], ["K", "3b", 0, 0, 0.5], ["K", "9d", 0.5, 0, 0.5], ["Pa", "9e", 0.5, 0, 0], ["Te", "6c", 0, 0, 0.2614], ["Te", "18h", 0.1561, 0.8439, 0.5946]], "relaxed_in": "r²SCAN+rVV10", "starting_structure": "a calculated one from the Alexandria database"}, "values": {"magnetic_order": "antiferromagnetic", "kind_of_order_is_decided_in_this_method": true, "net_moment_μB_per_formula_unit": 0.0, "site_moments_μB": {"Pa": [1.37, -1.37, 1.22, -1.22], "Te2": [0.03, -0.03, 0.0]}, "with_spin_orbit": {"sizes_of_spin_moments_μB": {"Pa": {"from": 1.12, "to": 1.24}}}, "without_it_on_the_same_k_points": {"sizes_of_spin_moments_μB": {"Pa": {"from": 1.22, "to": 1.37}}}, "list_of_orders": [{"order": "spins opposed in 2/3 of the Pa–Pa pairs at 4.59 Å and half at 8.53 Å", "energy_meV_per_magnetic_atom": -2.7}, {"order": "the ground state's order (spins opposed in 2/3 of the Pa–Pa pairs at 4.59 Å and 1/3 at 8.53 Å)", "energy_meV_per_magnetic_atom": -2.5}, {"order": "parallel spins", "energy_meV_per_magnetic_atom": 0}, {"order": "spins opposed in none of the Pa–Pa pairs at 4.59 Å and all at 8.53 Å", "energy_meV_per_magnetic_atom": 0.7}]}, "ground_state": {"method": "r²SCAN+rVV10", "program": "dft", "energy_above_hull_meV_per_atom": 33}, "notes_on_the_results": {"notes": ["By their coarse meshes of k-points, the list's energies can be several meV off.", "Spins are opposed in 2/3 of the Pa–Pa pairs at 4.62 Å. The spins form (110) layers 2.3 Å apart, two up and two down.", "This is the lowest state found from seven collinear starts. The list's distances and energies, per Pa, are from rougher runs with fewer k-points, on the structure relaxed from parallel spins. With the two compared states relaxed and with the full k-points, this state lies 11.3 meV per Pa below parallel spins. The order that is lowest in the list has no final run to set against this one, so the pattern of the opposed spins is in doubt. The list leaves out further states, from +1.4 up.", "In its magnetic order, a distortion strains the crystal by up to 0.4% and shifts atoms by up to 0.04 Å, which is averaged out in the structure that is given. Before that averaging, 1/3 of Pa has 6 Te (2 at 3.13, 2 at 3.14 and 2 at 3.20 Å) and 2/3 has 6 Te at 3.09 to 3.20 Å.", "The ground state's band edges weren't searched for again with spin–orbit coupling, so its gap with that may be too wide.", "In r²SCAN+rVV10, a gap as narrow as this crystal's is often half the real one, or less."]}}